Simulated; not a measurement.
{"formula": "CaCu2S2", "space_group": "P-3m1", "property": "point defect", "of": {"defect": "Mg on Cu's site"}, "method": {"name": "HSE06 supercell at one k-point, with the atoms held where r²SCAN left them after a search in PBEsol, and corrected for its size", "program": "VASP 6.6.1, with our DFT code for the band gap and the permittivities, and pydefect 0.10.1 for the correction", "known_error": "Twenty donors' levels were 0.13 eV from measured ones on average, but the eight deeper than 0.1 eV were 0.3 off and the worst 1.2."}, "notes": ["Charges from +1 to −1 were calculated, in a supercell of 60 atoms whose images lie 10.1 Å apart. There, at one mean-value k-point, away from Γ, VASP relaxed ten defect structures with PBEsol, and then, with r²SCAN, the best at each charge that the defect held. A relaxation stops, often at its first step in the second functional, once it is predicted to gain under 4 meV more in the first or 8 meV in the second, and that gain is counted. One that runs out of steps may have up to 50 meV left. The size correction (after Kumagai and Oba) uses a static permittivity of 12.3 to 13.0 by axis.", "Only the nearest neighbours are listed, so longer bonds may be left out.", "The remaining notes are on the crystal's structure and ground state.", "r²SCAN puts Cu's and Ag's filled d levels too high, so such a compound's gap is typically 0.6 to 1.1 eV too narrow, and can close."], "caution": "Some of these results are doubtful; see the notes after them.", "structure": {"cell": {"a": 3.894, "c": 6.506}, "sites": [["Ca", "1a", 0, 0, 0], ["Cu", "2d", "1/3", "2/3", 0.3744], ["S", "2d", "1/3", "2/3", 0.7412]], "relaxed_in": "r²SCAN", "starting_structure": "a measured one from the Crystallography Open Database"}, "values": {"host_band_gap_eV": 2.42, "stable_charges": [1, 0], "transition_levels": [{"charges": "+1/0", "above_valence_band_eV": 2.4, "below_conduction_band_eV": 0.02, "kind": "shallow donor"}]}, "ground_state": {"method": "r²SCAN", "program": "our DFT code", "energy_above_hull_meV_per_atom": 17, "magnetic_order": "none"}, "notes_on_the_results": {"notes": ["VASP then ran HSE06 on two of the defect's structures and on the perfect cell, with the atoms held. Those are the states that were stable in r²SCAN or might become so, and the hybrid hasn't tested any other charge. The valence-band top is the perfect cell's highest level, moved by r²SCAN's step from its k-point to the true top, and the gap of 2.4 eV is HSE06's by our DFT code.", "As the Fermi level rises through the gap, the defect's charge goes from +1 to 0. (+1/0) is shallow: no deeper state of its electron was found, and a hydrogen-like model with a calculated band mass of 0.23 free-electron masses binds it by roughly 0.02 eV. No negative state was found to be stable in the gap.", "Counting from the valence-band top, the study from r²SCAN's energies, in the same gap, has (+1/0) shallow, about 0.02 eV from the conduction-band bottom by a hydrogen-like model.", "At a charge of +1, it has 4 S at 2.36 to 2.41 Å and 3 Cu at 2.87 Å, where Cu had 4 S at 2.37 Å and 3 Cu at 2.78 Å.", "In HSE06 some of the charge is in a band at a charge of 0, so that state is left out.", "At a charge of −1 the extra electrons spread widely from each of the search's usual starting structures that settled in PBEsol, whose conduction band lies too low. So four distorted starting structures were relaxed again at a k-point where that band lies 0.19 eV higher. None gave a settled structure with those electrons localised in the gap. A DX centre isn't ruled out.", "These further numbers aren't settled. A state at a charge of 0 isn't counted, since some of the charge is in a band. If it is counted, then by HSE06's own states, at +1 and 0, (+1/0) lies 0.46 eV inside the conduction band. The energy of so spread an electron depends on the cell. At its one k-point, the perfect crystal's lowest empty level lies 0.78 eV above the conduction-band bottom, and the electron gains up to 0.13 eV by exchange with itself.", "A shallow level's depth isn't the hybrid's own, since the model takes its mass and permittivity from the study in r²SCAN. HSE06 often makes so wide a gap too narrow, by a few tenths of an eV or, in the widest, by over 2 eV, so levels may lie further from one edge or both than is given, and one just inside the true gap may be missed.", "The remaining notes are on the crystal's structure and ground state.", "Only estimates put some other structures of this formula higher, so one may still be lower. They rest partly on a stored DFT result in our DFT code's r²SCAN+rVV10, shifted by a fit to the scale of our DFT code's r²SCAN, and partly on a structure that a learned potential relaxed, and DFT didn't."]}, "run_times": {"this_property": ["Our DFT code, r²SCAN single point (5 atoms, 144 k-points): 5 s on 4 vCPUs (AMD EPYC).", "Our DFT code, HSE06 single point with band energies (5 atoms, 144 k-points, bands at 2 k-points): 21 s on 16 vCPUs (AMD EPYC).", "Our DFT code, r²SCAN single point with band energies (5 atoms, 243 k-points, bands at 4 k-points): 5 s on 4 vCPUs (AMD EPYC).", "Our DFT code, r²SCAN DFPT Γ-point phonons, permittivity and Born charges with their ground state (5 atoms, 196 k-points, further k-points of its own for the field's response): 46 s on 4 vCPUs (AMD EPYC).", "pydefect, finite-size charge corrections, 14 runs: 2 to 3 s each on 4 vCPUs, summing to 38 s.", "Its runs, timed or not, include those on the perfect crystal, and the semilocal search for the defect's structures."]}}